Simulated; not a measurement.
{"formula": "FeNiCu", "space_group": "P4/nmm", "property": "Bader charges", "method": {"name": "r²SCAN, with Bader's analysis of the density", "program": "our DFT code", "known_error": "In our tests on over 100 crystals, our DFT code's and VASP's mean charges of an element differed by 0.01 e in the median, and by about 0.3 e at most, in perchlorates, where our DFT code's match a calculation with all the electrons."}, "notes": ["A Bader charge is not an oxidation state: in a salt it's usually smaller, and in an alloy it also counts how the atoms share the space.", "Our own script averages the atoms' charges, and gives any maximum of the density on a bond between two like atoms of a non-metal or metalloid to those atoms.", "Electrons between the atoms, as in an electride, count as an atom's unless the density has a maximum there.", "The remaining notes are on the crystal's structure and ground state.", "r²SCAN puts the magnetic metals Cr, Fe and Co too low in energy beside many of their compounds, so one that has been made can seem unstable, most of all where that element is among its competing phases.", "r²SCAN can give a metal moments that are too large, or that the real one lacks, and can choose the wrong order."], "caution": "The crystal's structure or ground state is in some doubt; see the notes after the results.", "structure": {"origin_choice": 2, "cell": {"a": 2.499, "c": 10.815}, "sites": [["Fe", "2c", 0.25, 0.25, 0.0895], ["Ni", "2c", 0.25, 0.25, 0.7478], ["Cu", "2c", 0.25, 0.25, 0.4165]], "relaxed_in": "r²SCAN", "starting_structure": "a calculated one from the Alexandria database"}, "values": {"mean_charges_e": {"Fe": 0.18, "Ni": -0.19, "Cu": 0.01}, "mean_basin_volumes_Å3": {"Fe": 11.2, "Ni": 11.4, "Cu": 11.1}}, "ground_state": {"method": "r²SCAN", "program": "our DFT code", "energy_above_hull_meV_per_atom": 74, "magnetic_order": "antiferromagnetic", "kind_of_order_is_decided_in_this_method": false}, "notes_on_the_results": {"notes": ["The remaining notes are on the crystal's structure and ground state.", "The magnetic order is undecided, since the lowest states are too close to rank with confidence."]}, "run_times": {"this_property": ["Our DFT code, r²SCAN single point with Bader charges (12 atoms, 784 k-points, spin-polarised): 43 s on 16 vCPUs (AMD EPYC)."]}}